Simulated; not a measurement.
{"formula": "Fe6CoRh", "space_group": "Cmmm", "property": "orbital make-up of the electronic states", "method": {"name": "r²SCAN, with Löwdin's projections of the states", "program": "our DFT code", "known_error": "In our tests on 61 crystals, our DFT code and VASP agreed within 0.05 eV on a centre and 1 point on a share nine times in ten, but another choice of orbitals often changes a share by 10 to 60% of itself, and typically moves a centre by 0.1 eV, or by 0.3 for an early metal's d and 0.7 for a metal's p."}, "notes": ["Our DFT code projects the states on free atoms' orbitals, made orthogonal by Löwdin's method, and our own script averages over energy, so counts and shares are approximate.", "A shell's centre is the mean energy of the middle 80% of its filled states, over all its element's atoms, and its marks are the means around their 10% and 90% points. Its count includes its share of the bonds, so a formally empty shell has one too.", "Energies are from the Fermi level, and states are counted down to −12 eV. A shell may have gaps between its marks, so its centre is a mean and needn't be a level. Weight in a distant band can pull a mark far out, and the centre too.", "Densities of states are of both spins, and are converged to about 5%, except beside narrow peaks and in dips. Those at the Fermi level are averaged over about 0.1 eV, so beside a steep edge they take in its tail.", "The rest of the states lies in shells that aren't named, such as most elements' outer s, or in no orbital, as between the atoms. Most metals' empty p shells aren't projected on, so their neighbours' counts and shares take in part of that weight.", "The remaining notes are on the crystal's structure and ground state.", "r²SCAN puts the magnetic metals Cr, Fe and Co too low in energy beside many of their compounds, so one that has been made can seem unstable, most of all where that element is among its competing phases.", "r²SCAN can give a metal moments that are too large, or that the real one lacks, and can choose the wrong order."], "caution": "The crystal's structure or ground state is in some doubt; see the notes after the results.", "structure": {"cell": {"a": 5.765, "b": 8.195, "c": 4.085}, "sites": [["Fe", "4e", 0.25, 0.25, 0], ["Fe", "4h", 0.2398, 0, 0.5], ["Fe", "4j", 0, 0.2509, 0.5], ["Co", "2a", 0, 0, 0], ["Rh", "2b", 0.5, 0, 0]], "relaxed_in": "r²SCAN", "starting_structure": "a calculated one from the Alexandria database"}, "values": {"filled_shells": {"Fe 3d": {"electrons_per_atom": 6.7, "centre_eV": -2.67, "lower_mark_eV": -4.8, "upper_mark_eV": -0.9}, "Co 3d": {"electrons_per_atom": 7.8, "centre_eV": -2.6, "lower_mark_eV": -4.6, "upper_mark_eV": -1.2}, "Rh 4d": {"electrons_per_atom": 8.4, "centre_eV": -3.27, "lower_mark_eV": -5.3, "upper_mark_eV": -1.2}}, "states_at_the_fermi_level_per_eV_per_atom": 0.31, "mean_states_per_eV_per_atom_in_ranges_from_the_fermi_level": {"−1.5 to 0 eV": 1.14, "−0.3 to 0 eV": 0.4, "0 to 0.3 eV": 0.38, "0 to 1.5 eV": 0.64}, "shares_at_the_fermi_level_percent": {"Fe 3d": 62, "Rh 4d": 8, "Co 3d": 7, "the rest": 23}, "states_at_the_fermi_level_per_eV_per_atom_of_its_element": {"Fe 3d": 0.26, "Co 3d": 0.17, "Rh 4d": 0.2}}, "ground_state": {"method": "r²SCAN", "program": "our DFT code", "energy_above_hull_meV_per_atom": 14, "magnetic_order": "ferromagnetic"}, "notes_on_the_results": {"notes": ["Within 1.5 eV of the Fermi level the density of states, per eV and atom and averaged over about 0.1 eV, is highest (2.03) at the lower end of that range. Within 1.5 eV of the Fermi level it is lowest (0.28) at +0.45 eV.", "The remaining notes are on the crystal's structure and ground state.", "The ground state leaves out spin–orbit coupling, which is strong on Rh, and can change or remove the moments, and with them the order and any gap."]}, "run_times": {"this_property": ["Our DFT code, r²SCAN single point with density of states (8 atoms, 576 k-points, 3,136-point k-mesh for the density of states, spin-polarised): 49 s on 16 vCPUs (AMD EPYC)."]}}